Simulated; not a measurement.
{"formula": "ZnIn2Se4", "space_group": "P-42m", "property": "band gap", "method": {"name": "HSE06, without phonons or spin–orbit coupling, but for the values that name the coupling", "program": "dft", "known_error": "In our tests on 150 semiconductors to which it gave 1 to 4 eV, HSE06 missed the measured gap by 0.3 eV on average, and was up to about 1 eV too narrow in ionic ones."}, "notes": ["The change that spin–orbit coupling makes to the gap is from HSE06 made self-consistent with it.", "In our tests on 16 gaps under 4 eV, HSE06 with the coupling was 0.2 eV narrower than measured on average, and it can be 1 eV narrower in an ionic crystal."], "structure": {"cell": {"a": 5.76, "c": 5.657}, "sites": [["Zn", "1a", 0, 0, 0], ["In", "2f", 0.5, 0, 0.5], ["Se", "4n", 0.2632, 0.2632, 0.2155]], "relaxed_in": "r²SCAN+rVV10", "starting_structure": "a calculated one from the Alexandria database"}, "values": {"band_gap_eV": 1.86, "gap_type": "direct", "valence_top_at": "Γ", "conduction_bottom_at": "Γ", "least_direct_gap_eV": 1.86, "band_gap_with_spin_orbit_eV": 1.72, "least_direct_gap_with_spin_orbit_eV": 1.72}, "measured": ["Measured on ZnIn2Se4 (defect chalcopyrite, I-4): band gap 1.82 eV (photoelectric).", "Measured on ZnIn2Se4 (defect chalcopyrite, I-4): band gap 1.82 eV (298 K).", "Measured on ZnIn2Se4 (phase not stated): band gap 1.82 eV (one of three discrepant reported values).", "Measured on ZnIn2Se4 (alloy, I-42m): smallest direct gap 1.82 eV."], "ground_state": {"method": "r²SCAN+rVV10", "program": "dft", "energy_above_hull_meV_per_atom": 0, "band_gap_eV": 1.39, "magnetic_order": "none"}, "run_times": {"this_property": ["HSE06 single point with band energies (7 atoms, 5×5×5 k-mesh, bands at 3 k-points): 33 s on 16 vCPUs (AMD EPYC).", "r²SCAN+SOC single point with band energies (7 atoms, 36 k-points, with a search for the band edges over many further k-points): 13 s on 16 vCPUs (AMD EPYC).", "HSE06+SOC single point (7 atoms, 5×5×5 k-mesh): 2.4 min on 16 vCPUs (AMD EPYC).", "r²SCAN single point, 2 runs (7 atoms): 10 s (48 k-points) and 14 s (200 k-points) on 4 vCPUs (AMD EPYC).", "r²SCAN single point with band energies, 2 runs (7 atoms, 48 k-points): 10 s (bands at 3 k-points) and 22 s (bands at 54 k-points) on 4 vCPUs (AMD EPYC).", "Together these used 54 vCPU-minutes."]}}